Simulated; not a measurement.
{"formula": "Ca3GeO", "space_group": "Pm-3m", "property": "point defect", "of": {"defect": "O vacancy"}, "method": {"name": "HSE06 supercell at one k-point, with the atoms held where r²SCAN left them after a search in PBEsol, and corrected for its size", "program": "VASP 6.6.1, with our DFT code for the band gap and the permittivities, and pydefect 0.10.1 for the correction", "known_error": "Seven anion vacancies' levels were 0.5 eV from measured ones on average."}, "notes": ["The remaining notes are on the crystal's structure and ground state.", "A measured crystal that otherwise matches it is reported with a distortion to a lower symmetry, which the calculated one lacks."], "caution": "Some of these results are doubtful; see the notes after them.", "structure": {"cell": {"a": 4.705}, "sites": [["Ca", "3c", 0, 0.5, 0.5], ["Ge", "1a", 0, 0, 0], ["O", "1b", 0.5, 0.5, 0.5]], "relaxed_in": "r²SCAN", "starting_structure": "a calculated one from the Materials Project"}, "values": {"host_band_gap_eV": 0.49, "stable_charges": [0], "further_charges_may_be_stable": true, "transition_levels": []}, "ground_state": {"method": "r²SCAN", "program": "our DFT code", "energy_above_hull_meV_per_atom": 0, "magnetic_order": "none"}, "notes_on_the_results": {"notes": ["Charges from +2 to 0 were calculated, in a supercell of 50 atoms whose images lie 10.5 Å apart. There, at one mean-value k-point, away from Γ, VASP relaxed six defect structures with PBEsol, and then, with r²SCAN, the best at each charge that the defect held. A relaxation stops, often at its first step in the second functional, once it is predicted to gain under 4 meV more in the first or 8 meV in the second, and that gain is counted. One that runs out of steps may have up to 50 meV left. The size correction (after Kumagai and Oba) uses a static permittivity of 31, from our DFT code's perturbation theory with r²SCAN. That functional gives this crystal a direct gap of only 0.24 eV, so the permittivity is a rough one, from a coarse k-mesh that avoids the points of high symmetry.", "VASP then ran HSE06 on two of the defect's structures and on the perfect cell, with the atoms held. Those are the states that were stable in r²SCAN or might become so, and the hybrid hasn't tested any other charge. The valence-band top is the perfect cell's highest level, moved by r²SCAN's step from its k-point to the true top, and the gap of 0.5 eV is HSE06's by our DFT code.", "The defect is neutral at every Fermi level, with no level found in the gap. No positive state was found to be stable in the gap (though the crossing (+1/0) lies only 0.08 eV inside the valence band). No negative state was found to be stable in the gap.", "Counting from the valence-band top, the study from r²SCAN's energies, in the same gap, has no level in the gap.", "At a charge of 0, its 6 nearest Ca (at first 2.35 Å away) move about 0.05 Å outwards.", "No run was made at a negative charge, since the search stops where PBEsol shows no level of the defect's own for more electrons, so such a state isn't ruled out.", "Another form of this crystal is 2 meV per atom lower, so this one may be unstable to a distortion that this supercell can't hold.", "The remaining notes are on the crystal's structure and ground state.", "In r²SCAN, a gap as narrow as this crystal's is often half the real one, or less."]}, "run_times": {"this_property": ["Our DFT code, r²SCAN single point (5 atoms, 5×5×5 k-mesh): 4 s on 4 vCPUs (AMD EPYC).", "Our DFT code, HSE06 single point (5 atoms, 128 k-points): 9 s on 16 vCPUs (AMD EPYC).", "Our DFT code, HSE06 single point with band energies (5 atoms, 128 k-points, bands at 2 k-points): 20 s on 16 vCPUs (AMD EPYC).", "Our DFT code, r²SCAN single point with band energies (5 atoms, 256 k-points, bands at 4 k-points): 6 s on 4 vCPUs (AMD EPYC).", "Our DFT code, r²SCAN DFPT permittivity and Born charges with their ground state (5 atoms, 5×5×5 k-mesh): 36 s on 4 vCPUs (AMD EPYC).", "Our DFT code, r²SCAN DFPT Γ-point phonons with their ground state (5 atoms, 5×5×5 k-mesh): 2.2 min on 4 vCPUs (AMD EPYC).", "pydefect, finite-size charge corrections, 7 runs: 2 s each on 4 vCPUs (AMD EPYC), summing to 14 s.", "Its runs, timed or not, include those on the perfect crystal, and the semilocal search for the defect's structures."]}}